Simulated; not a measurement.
{"formula": "NaBaP3O6N3H3", "space_group": "C2/m", "property": "dielectric response", "method": {"name": "r²SCAN perturbation theory, at 0 K", "program": "dft"}, "notes": ["Harmonic stretches of bonds to H lie several per cent above the real ones.", "Any group that turns in the real crystal, and would add to the static permittivity, is held here in one orientation.", "The indices and the reflectance, at normal incidence, hold well below the gap and above the vibrations, and the polarisability is by Clausius and Mossotti's relation. A single permittivity is a mean over directions, and the single index and the reflectance follow from the mean electronic permittivity. The principal indices are listed lowest first, and the birefringence is their spread.", "Tensors have x along a and y in the plane of a and b, and a Born tensor is that of the atom at its site's listed position, with a row for each direction of the field. An element's sites are numbered in the structure's order.", "The listed frequencies are harmonic, at Γ and transverse, with each degenerate set given once. Stability away from Γ wasn't calculated.", "The remaining notes are on the crystal's structure and ground state.", "The gap in r²SCAN is typically 20 to 30% too narrow, by our tests."], "structure": {"cell": {"a": 10.831, "b": 10.33, "c": 7.923, "beta": 115.48}, "sites": [["Na", "4g", 0, 0.1787, 0], ["Ba", "4i", 0.4311, 0, 0.1933], ["P", "4i", 0.1994, 0, 0.4152], ["P", "8j", 0.2061, 0.1427, 0.7409], ["O", "4i", 0.1084, 0, 0.208], ["O", "4i", 0.3512, 0, 0.4741], ["O", "8j", 0.1176, 0.2436, 0.7701], ["O", "8j", 0.1403, 0.3492, 0.1584], ["N", "4i", 0.166, 0, 0.8108], ["N", "8j", 0.1595, 0.1284, 0.5111], ["H", "4i", 0.0669, 0, 0.7951], ["H", "8j", 0.0787, 0.1831, 0.4251]], "relaxed_in": "r²SCAN", "starting_structure": "a measured one from the Crystallography Open Database"}, "values": {"static_permittivity": 7.21, "electronic_permittivity": 2.71, "ionic_permittivity": 4.5, "refractive_index": 1.65, "principal_refractive_indices": [1.631, 1.645, 1.667], "birefringence": 0.036, "reflectance_below_the_gap": 0.06, "electronic_polarisability_Å3_per_formula_unit": 17.4, "static_permittivity_tensor": [[8.8, 0, -1.3], [0, 6.02, 0], [-1.3, 0, 6.8]], "electronic_permittivity_tensor": [[2.76, 0, 0.03], [0, 2.66, 0], [0.03, 0, 2.72]], "born_charges_e": [{"site": "Na", "mean": 1.21, "tensor": [[1.16, 0, -0.06], [0, 1.14, 0], [-0.02, 0, 1.32]]}, {"site": "Ba", "mean": 2.8, "tensor": [[2.81, 0, 0.01], [0, 2.77, 0], [-0.05, 0, 2.84]]}, {"site": "P1", "mean": 3.06, "tensor": [[3.38, 0, 0.14], [0, 2.93, 0], [-0.32, 0, 2.88]]}, {"site": "P2", "mean": 3.05, "tensor": [[3.0, -0.15, 0.03], [-0.05, 3.09, 0.2], [0.23, -0.03, 3.06]]}, {"site": "O1", "mean": -1.58, "tensor": [[-1.56, 0, -0.1], [0, -1.05, 0], [-0.2, 0, -2.13]]}, {"site": "O2", "mean": -1.65, "tensor": [[-2.44, 0, -0.29], [0, -1.03, 0], [0.06, 0, -1.49]]}, {"site": "O3", "mean": -1.62, "tensor": [[-1.64, 0.54, 0.03], [0.65, -2.05, -0.28], [0.03, -0.26, -1.17]]}, {"site": "O4", "mean": -1.58, "tensor": [[-1.95, 0.05, -0.38], [-0.1, -1.24, -0.07], [-0.51, 0.08, -1.54]]}, {"site": "N1", "mean": -1.66, "tensor": [[-1.54, 0, 0.12], [0, -2.1, 0], [-0.02, 0, -1.34]]}, {"site": "N2", "mean": -1.61, "tensor": [[-1.33, 0.33, 0.17], [0.21, -1.57, -0.26], [0.23, -0.19, -1.92]]}, {"site": "H1", "mean": 0.46, "tensor": [[0.94, 0, 0], [0, 0.13, 0], [0.12, 0, 0.32]]}, {"site": "H2", "mean": 0.42, "tensor": [[0.54, -0.03, 0.24], [0, 0.38, -0.15], [0.22, -0.18, 0.36]]}], "infrared_active_frequencies_cm-1": [86, 107, 111, 124, 125, 132, 153, 169, 186, 208, 216, 247, 262, 280, 282, 304, 310, 331, 351, 362, 399, 470, 472, 491, 509, 548, 551, 554, 606, 760, 807, 832, 852, 854, 920, 943, 1044, 1045, 1095, 1167, 1203, 1209, 1292, 1309, 1354, 3298, 3426, 3438], "permittivity_that_each_adds": [0.07, 1.57, 0.14, 0.14, 0.43, 0.29, 0.02, 0.03, 0.18, 0.23, 0.07, 0.12, 0.0, 0.1, 0.0, 0.03, 0.0, 0.05, 0.06, 0.02, 0.1, 0.02, 0.2, 0.03, 0.09, 0.0, 0.01, 0.03, 0.01, 0.02, 0.03, 0.02, 0.0, 0.0, 0.07, 0.06, 0.03, 0.02, 0.03, 0.01, 0.01, 0.09, 0.01, 0.02, 0.01, 0.01, 0.0, 0.01], "other_optical_frequencies_cm-1": [40, 76, 84, 92, 108, 109, 114, 126, 138, 148, 163, 188, 207, 217, 255, 285, 291, 291, 309, 325, 344, 358, 362, 406, 465, 499, 505, 507, 539, 543, 568, 615, 753, 818, 833, 849, 861, 934, 952, 1046, 1053, 1119, 1181, 1182, 1212, 1261, 1329, 1359, 3295, 3431, 3431], "highest_polar_longitudinal_frequency_cm-1": 3453}, "ground_state": {"method": "r²SCAN", "program": "dft", "energy_above_hull_meV_per_atom": 0, "magnetic_order": "none"}, "notes_on_the_results": {"notes": ["Of the 4.50 that the ions add to the mean permittivity, 1.57 comes from the vibration at 107 cm⁻¹ (kinetic energy 33% Ba, 29% Na, 18% O and 12% P) and 0.43 from that at 125 cm⁻¹ (64% Ba and 14% O). The polar vibrations' mean frequency, weighted by what each adds and taken over inverse squares, is 141 cm⁻¹.", "The lowest optical vibration's kinetic energy is 41% O, 31% Na and 18% P, and the highest one's 93% H.", "The structure's symmetry forbids piezoelectricity."], "on_the_method": {"known_error": "In our tests against measurements, in r²SCAN, electronic permittivities of main-group and closed-shell compounds were typically 4% too high (65 crystals), and static ones under 20 were 4% off (85, mostly measured at room temperature), but no tested crystal was molecular or hydrogen-bonded."}}, "run_times": {"this_property": ["r²SCAN DFPT Γ-point phonons, permittivity and Born charges with their ground state (34 atoms, 3×3×3 k-mesh, further k-points of its own for the field's response): 85 s on 16 vCPUs (Intel Xeon)."]}}